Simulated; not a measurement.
{"material": "P4/mmm MnPd(001) on I4₁/amd YSi₂(001)", "family": "joints between two conductors", "design": {"substrate": "YSi2", "film": "MnPd", "fit": 1}, "method": "One abrupt interface between two stoichiometric slabs in vacuum, at 0 K, with the film strained to the substrate. Indices are on the axes of each space group's standard setting. Each crystal was relaxed beforehand in r²SCAN+rVV10 in VASP. The learned potential PET-MAD ranked its faces and endings, and with D3 chose the arrangement, and but for magnetic metals and some other magnets set the film's thinning and inner displacements and each slab's far face, which DFT holds as they are. r²SCAN+rVV10 in our DFT code (PAW, 480 eV, dipole correction) relaxed up to 6 Å on each side of the interface, and the same atoms of each slab alone, for up to three pairs of endings. The values are those of the pair with the highest work of separation less the cost of its two cuts, which is the potential's less what the bare slabs gain in DFT. The potential has no spin, so for each of a magnet's other endings its best pair was relaxed in the same way, however far behind it ranked there. They're ranked against single points of the first search's leading pair on that build, whose relaxed bare substrate they use where they share it. In that ranking the cuts' costs are from the bare slabs' DFT energies. Any lead of under 0.4 J/m² then counts as a tie, as does one against a further pair that rests on the cost of a slab whose two faces are unlike.", "check_against_measurements": {"summary": "The works were compared with published values for 30 pairs. The 6 pairs of solid elements, whose values rest on estimated surface energies, were 0.27 J/m² off (root mean square), but the 24 of a metal on a carbide, nitride or boride, mostly measured as liquid drops and then raised by 28% (the median by which the solid metals' calculated surface energies exceed their liquids' measured surface tensions), were 1.3 J/m² too high on average, and their differences hardly beat predicting none (1.15 against 1.26 J/m²). The work functions of 41 faces, nearly all of elements, were 0.31 eV off, and 0.11 eV too low on average. Works between other compounds, and the distance, are unchecked. About a fifth of the library was added after this comparison: most of its magnets, ordered alloys and semimetals, every crystal of over 24 atoms, and those with Pr, Nd or a noble gas.", "properties": {"work of separation": {"bar": "missed, with an error in a change of 1.18 J/m², against a bar of 0.45 and 1.44 for predicting no change", "least_change_taken_as_resolved": "1.45 J/m²"}, "contact potential": {"bar": "missed, with an error in a change of 0.41 eV, against a bar of 0.30 and 0.82 for predicting no change", "least_change_taken_as_resolved": "0.45 eV"}}}, "warnings": ["r²SCAN often makes a magnetic metal's moments too large, as it may MnPd's.", "Nothing tests how far the two crystals would react in time, or whether this interface could be grown. Other faces, endings or oxygen contents can give very different values."], "caution": "Some of these results are doubtful; see the notes after them.", "substrate": {"formula": "YSi2", "space_group": "I4_1/amd", "lattice_lengths_A": [3.953, 3.953, 14.593], "face": "(001)", "cells_in_the_ending": 1, "outer_planes_before_relaxing": "Si, Y at 1.2 Å, Si at 2.4 Å", "on_the_relaxed_bare_face": "each element's outermost atom lies at a depth of 0.0 Å for Si and 1.1 Å for Y", "bare_work_function_eV": 4.48}, "film": {"formula": "MnPd", "space_group": "P4/mmm", "lattice_lengths_A": [2.842, 2.842, 3.6], "face": "(001)", "cells_in_the_ending": 1, "outer_planes_before_relaxing": "Pd₂, Mn₂ at 1.8 Å", "on_the_relaxed_bare_face": "each element's outermost atom lies at a depth of 0.0 Å for Pd and 1.7 Å for Mn", "note": "The lattice lengths are the unstrained crystal's, and the bare levels the strained film's.", "bare_work_function_eV": 4.63}, "fit": "1 cell of MnPd(001) on 1 of YSi₂(001), with [1-10] along [010], in 15.6 Å² and 28 atoms; the film is strained by −1.6% and −1.6% in the plane and +1.8% along its normal", "values": {"work_of_separation_J_per_m2": 4.16, "shortest_distance_across_A": 2.4, "contact_potential_eV": 0.16}, "standard_errors": {}, "definitions": {"work_of_separation_J_per_m2": "The energy to part the interface into two relaxed slabs, with the film still strained.", "shortest_distance_across_A": "The shortest distance between an atom of the substrate and one of the film.", "contact_potential_eV": "The film's work function less the substrate's, on the bare faces that join."}, "search": ["the learned potential PET-MAD, with D3's dispersion, relaxed 32 placings of 2 pairs of endings, and has a work of separation of 3.83 J/m² for this one", "YSi₂ ends, before relaxing and in one cell of its face, in Si, Y at 1.2 Å, Si at 2.4 Å", "MnPd ends, before relaxing and in one cell of its face, in Pd₂, Mn₂ at 1.8 Å", "the potential has no spin, and was given V in place of Mn", "in the search, magnetic MnPd kept its bulk's structure throughout"], "other_endings": ["in the same functional, on the earlier build, with MnPd ending in Mn₂, Pd₂ at 1.8 Å, which ranks 0.82 J/m² behind: contact potential +0.03 eV and work of separation 3.46 J/m², with a bare work function of 4.51 eV for MnPd and Mn–Si nearest across (its joined cell's furthest atom, of Si, moved 0.13 Å)"], "bonding": "shortest distance across 2.40 Å (Pd–Si, the film's atom first); contacts within 1.17 times their covalent radii and 0.7 Å of both atoms' shortest: Pd–Si 25.6 per nm² at 2.40–2.41 Å", "magnetism": ["bulk MnPd is antiferromagnetic, with 4.1 µB on Mn, which came lowest from 6 collinear starts in VASP's r²SCAN before it was relaxed, by 89 meV for each magnetic atom; longer and non-collinear orders weren't tried, and the real crystal's may differ", "in our DFT code, by Hirshfeld's partition and not in VASP's spheres, its magnetic atoms nearest the interface have 4.0 µB on Mn, against 4.0 µB on Mn at the bare face; inside the slab they have 4.0 µB on Mn", "MnPd's cells are counted as magnetic ones, and its slab's moments needn't cancel", "with spins started as in the bulk, the joined cell has 0.0 µB, and its parts 0.0"], "moments_of_the_structures_atoms_bohr_magnetons": [0.02, 0.01, 0.01, 0.02, 0.02, 0.02, 0.03, 0.01, 0.01, -0.01, -0.03, -0.01, 4.33, -4.33, -0.0, -0.0, 4.0, -4.01, -0.0, -0.0, 4.0, -4.01, -0.0, -0.0, 3.96, -4.01, -0.03, -0.03], "structure": {"cell_A": [[3.953, 0.0, 0.0], [0.0, 3.953, 0.0], [0.0, 0.0, 40.32]], "symbols": "Si Y Si Si Y Si Si Y Si Si Y Si Mn Mn Pd Pd Mn Mn Pd Pd Mn Mn Pd Pd Mn Mn Pd Pd", "substrate_atoms": 12, "positions_from_the_learned_potential_A": [[1.98, 3.95, 6.57], [0.0, 1.97, 7.67], [1.98, 3.95, 8.86], [1.98, 1.97, 10.11], [3.95, 3.95, 11.3], [1.98, 1.98, 12.42], [0.0, 1.98, 13.67], [1.98, 3.95, 14.81], [0.01, 1.98, 16.0], [3.95, 3.95, 17.22], [1.98, 1.98, 18.34], [0.0, 0.0, 19.53], [0.0, 0.0, 33.75], [1.98, 1.98, 33.75], [0.0, 1.98, 31.91], [1.98, 0.0, 31.91], [0.0, 0.0, 30.08], [1.98, 1.98, 30.08], [0.0, 1.98, 28.25], [1.98, 0.0, 28.25], [0.0, 0.0, 26.42], [1.98, 1.98, 26.42], [0.0, 1.98, 24.58], [1.98, 0.0, 24.58], [0.0, 0.0, 22.75], [1.98, 1.98, 22.75], [0.0, 1.98, 20.92], [1.98, 0.0, 20.92]], "relaxed_positions_A": [[1.98, 3.95, 6.57], [0.0, 1.97, 7.67], [1.98, 3.95, 8.86], [1.98, 1.97, 10.11], [3.95, 3.95, 11.3], [1.98, 1.98, 12.42], [0.0, 1.98, 13.67], [1.98, 3.95, 14.82], [0.0, 1.98, 16.0], [3.95, 3.95, 17.27], [1.98, 1.98, 18.33], [0.0, -0.0, 19.57], [0.0, 0.0, 33.8], [1.98, 1.98, 33.8], [0.0, 1.98, 31.97], [1.98, 0.0, 31.97], [0.0, 0.0, 30.14], [1.98, 1.98, 30.14], [0.0, 1.98, 28.31], [1.98, 0.0, 28.31], [0.0, 0.0, 26.48], [1.98, 1.98, 26.48], [0.0, 1.98, 24.64], [1.98, 0.0, 24.64], [0.0, -0.0, 22.81], [1.98, 1.98, 22.79], [0.0, 1.98, 20.95], [1.98, -0.0, 20.92]], "largest_force_eV_per_A": 0.038}, "notes_on_the_results": {"warnings": ["The comparison with measurements was made on an earlier build than this pair's runs, and wasn't repeated on theirs."]}, "run_times": ["structure search with the learned potential PET-MAD and D3 (28 atoms): 78 s on 16 vCPUs (Intel Xeon).", "r²SCAN+rVV10 relaxation of a slab in our DFT code, 3 runs (12 to 28 atoms): 25 to 165 s each on 16 vCPUs (Intel Xeon).", "r²SCAN+rVV10 single point of a slab in our DFT code, 3 runs (12 to 28 atoms): 10 to 157 s each on 16 vCPUs (Intel Xeon).", "r²SCAN+rVV10 single point of a slab, with spin, in our DFT code, 4 runs (16 to 28 atoms): 43 to 237 s each on 8 vCPUs (AMD EPYC, Intel Xeon).", "r²SCAN+rVV10 single point of a slab in our DFT code (12 atoms): 14 s on 8 vCPUs (Intel Xeon).", "r²SCAN+rVV10 relaxation of a slab in our DFT code, 2 runs (16 to 28 atoms): 53 to 138 s each on 8 vCPUs (Intel Xeon).", "energies of bare slabs, with their faces cut and relaxed, in the learned potential PET-MAD with D3 (16 atoms): 25 s on 4 vCPUs (AMD EPYC)."]}